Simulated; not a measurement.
{"formula": "CaMgZnF6", "space_group": "P-31c", "property": "large polarons", "method": {"name": "r²SCAN, by Fröhlich's model and Feynman's solution of it, from the band masses, the Born charges and the vibrations at Γ", "program": "dft", "known_error": "In our tests on six simple semiconductors and halides, the electrons' coupling lay within 20% of the value that follows from measurements in five (listed by Devreese, arXiv:cond-mat/0004497) and was half of it in CuCl (whose measured phonon we took from memory), and holes, edges of d or f bands and compounds of Pb, Bi or Po weren't tested."}, "notes": ["Masses are in electron masses, at the polar phonons' energy from each band edge, and α is the Fröhlich coupling. The model leaves out short-range forces, which can trap a carrier whatever its α.", "Here k is in the reciprocal vectors of the cell that is given.", "The remaining notes are on the crystal's structure and ground state.", "The gap of a halide in r²SCAN is typically 25 to 35% too narrow, by our tests."], "structure": {"cell": {"a": 5.21, "c": 9.728}, "sites": [["Ca", "2b", 0, 0, 0], ["Mg", "2c", "1/3", "2/3", 0.25], ["Zn", "2d", "2/3", "1/3", 0.25], ["F", "12i", 0.0066, 0.3568, 0.1385]], "relaxed_in": "r²SCAN", "starting_structure": "a calculated one from the Alexandria database"}, "values": {"electron_frohlich_coupling": 3.92, "electron_polaron_binding_meV": 222, "electron_polaron_mass_m_e": 1.4, "hole_frohlich_coupling": null, "hole_polaron_binding_meV": null, "hole_polaron_mass_m_e": null, "mean_longitudinal_polar_phonon_meV": 54}, "ground_state": {"method": "r²SCAN", "program": "dft", "energy_above_hull_meV_per_atom": 21, "magnetic_order": "none"}, "notes_on_the_results": {"notes": ["ε∞ is 2.10 and ε₀ is 6.40, and 1/ε∞ − 1/ε₀, as a mean over directions, is 0.319. The longitudinal polar modes that screen most lie between 27 and 68 meV.", "Electrons, at Γ: the conductivity mass is 0.57, and α uses ⟨√m⟩² = 0.57. Summed over the polar modes, α is 3.92, and with a mean phonon of 54 meV the length √(ħ/2mω) is 11.2 Å. The polaron is bound by 222 meV, and its mass is 1.4.", "Holes, at a point near k = (0.66, −0.33, 0.49): the conductivity mass is 7.7, and α uses ⟨√m⟩² = 8.7. Summed over the polar modes, α is 15.53, and with a mean phonon of 53 meV the length √(ħ/2mω) is 2.9 Å. The polaron is bound by 1510 meV, and its mass is 11000. With the band's anisotropy, the coupling is taken to add to the polaron's mass as α = 17.16 would in a round band. The polaron's binding and mass are unsure, since so strongly coupled a carrier may well trap itself and hop, which a large polaron's model doesn't describe. None of these numbers for the holes counts as a value, since in r²SCAN another valley at Γ, or a flat stretch of the band, lies within 0.05 eV of their edge, and the model leaves that out."]}, "run_times": {"this_property": ["r²SCAN DFPT Γ-point phonons, permittivity and Born charges with their ground state (18 atoms, 48 k-points, further k-points of its own for the field's response): 32 s on 16 vCPUs (Intel Xeon).", "r²SCAN single point with band energies, 2 runs (18 atoms, 48 k-points): 8 s (bands at 56 k-points) and 10 s (bands at 197 k-points) on 16 vCPUs.", "r²SCAN single point with band energies, 3 runs (18 atoms, 48 k-points): from 11 s (bands at 3 k-points) to 14 s (bands at 1 k-point) on 4 vCPUs (Intel Xeon), summing to 38 s.", "Together these used 16 vCPU-minutes."]}}